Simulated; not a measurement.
{"material": "perovskite CaTiO₃, as a (001) film clamped to the lattice of SrVO₃", "wanted": "its permittivity, soft modes and gap, as a capacitor's dielectric", "series": ["perovskite ATiO₃, as a (001) film clamped to the lattice of SrVO₃: A changes", "perovskite CaTiO₃, as a (001) film clamped to the lattice of an electrode: the electrode changes"], "method": "Plane-wave PAW DFT in VASP 6.6.1 (a patched build, r10), at 0 K and without spin, in a neutral periodic cell, Ca₄Ti₄O₁₂. It has a cutoff of 600 eV, mostly the GW potentials, a correction for Pulay stress, and 16 k-points, moved a quarter of a step off Γ. The learned potential PET-MAD searched for distortions from 34 shaken starts, in 2 orientations, and PBEsol relaxed its lowest 2 minima and went on from the lowest. Each functional relaxed the atoms and the lattice itself, and went on downhill wherever a vibration at Γ was unstable, alone or with a strain, whose stiffness was taken from the learned potential. So only distortions with this cell's period were tried. The film is a bulk cell with no surfaces, which can stretch and shear out of its plane. Its strain is counted from the stress-free cell's lattice in the same functional, made cubic at its own volume, and is positive in tension. The electrode gives only its lattice, which is relaxed in that functional without spin. The misfit is between the two crystals' lattices, each averaged to its ideal phase's symmetry. Force constants are by central differences: along all 57 directions in PBEsol, and along the soft and polar ones (9 in r²SCAN+rVV10 and 10 in the LDA) in the others, with PBEsol's between the rest. Optical permittivities and Born charges are by perturbation theory, which VASP doesn't have for meta-GGAs. So each permittivity that is labelled r²SCAN+rVV10 has that functional's structure and forces, but PBEsol's optical part and Born charges on that structure. For fields of 1 MV/cm, the atoms are relaxed at fixed strain under the field's forces on their zero-field Born charges, with the symmetry that the field leaves. Gaps are on a finer mesh through Γ. A hybrid's is for the r²SCAN+rVV10 structure, as PBEsol's gap there plus the hybrid's change from it on a coarse mesh. The dielectric-dependent hybrid is PBE0 with its share of exact exchange set to 1 over PBEsol's mean optical permittivity there.", "definitions": "Permittivities are relative and at fixed strain, for one domain with classical ions at 0 K, and have no part from moving walls, hopping defects or carriers. a, b and c are the conventional axes of the ideal perovskite structure, as this cell deforms them. Where it shears them, values along a, b and c are along the three perpendicular directions that lie nearest to them. A mean is a third of the trace. A numerical range is for every force constant being 0.1 eV/Å² stiffer or softer, and a permittivity is given as over a value where a direction that carries a dipole is too flat to resolve. The permittivity between two fields is the change in electric displacement over the change in field, each applied to the relaxed cell. An axis's soft mode is the lowest transverse vibration that gives at least a tenth of the ions' permittivity along it, or else the one that gives most. Where several give about a tenth, a slight change in the forces can change which that is. Even with no strain, a film's plane can split equal vibrations, and so their share. A negative frequency is an imaginary one. A polar distortion is one that allows a polarisation which the ions on their ideal sites wouldn't, and may be only a dopant's off-centring. Shifts are from the nearest ideal sites, less the anions' mean shift. Their polarisation has no part from the electrons, and includes that of the atoms that move around a dopant or vacancy, which isn't ferroelectricity. Space groups hold within 0.012 Å, and coordinations are Hoppe's effective ones. A cell's framework is the bonds of the cations on Ti's sites, up to 1.3 times each one's mean length. The cell counts as its phase while it keeps most of the ideal framework's bonds, gains few others, and keeps roughly its shape, so it may be tilted, distorted, or rebuilt around a dopant.", "known_errors": ["Against measurements, where the first method is judged by marks that were set beforehand. In these checks alone, a cell with any polar distortion counts as having a 1/ε of 0, since none of the measured crystals is ferroelectric.", "1/ε of titanates and KTaO₃ at room temperature, in r²SCAN+rVV10, PBEsol and the LDA: 5 values are off by a mean 46%, 61% and 32%, or with signs −43%, −61% and −12% (mark 20%). That misses. Scored again afterwards, with each polar cell's own permittivity: 5 values are off by a mean 36%, 42% and 32%, or with signs −33%, −41% and −12%.", "1/ε of rutile, titanates and BaZrO₃ under 50 K, in r²SCAN+rVV10, PBEsol and the LDA: 6 values are off by a mean 32%, 49% and 31%, or with signs −27%, −49% and −2.7% (mark 20%). That misses.", "1/ε between undoped oxides or their axes, in r²SCAN+rVV10, PBEsol and the LDA: 20 changes are off by 23%, 24% and 26% of their mean size (mark 50%); the sign is right in 20, 20 and 20 of 20 (mark 80%). That passes. Scored again afterwards, with each polar cell's own permittivity: 20 changes are off by 24%, 26% and 26% of their mean size; the sign is right in 20, 19 and 20 of 20.", "Whether a crystal, alloy or strained film is ferroelectric when cold, in r²SCAN+rVV10, PBEsol and the LDA: it's right in 17, 15 and 17 of 19 (mark 80%). That passes.", "Anatase's soft mode under strain, with no measurement on strained rutile, in r²SCAN+rVV10, PBEsol and the LDA: 3 changes are off by 113%, 121% and 62% of their mean size (mark 50%); the sign is right in 3, 3 and 3 of 3 (mark 100%). That misses.", "SrTiO₃'s permittivity between ±1 MV/cm at room temperature, from a fit that is probably extrapolated, and which of two directions in rutile a field lowers more, in r²SCAN+rVV10, PBEsol and the LDA: 1 value is off by 39%, 54% and 17%, or with signs 39%, 54% and 17% (mark 30%); the sign is right in 1, 1 and 1 of 1 (mark 100%). That misses.", "Undoped oxides' soft modes at room temperature, in r²SCAN+rVV10, PBEsol and the LDA: 11 values are off by a mean 17%, 27% and 15%, or with signs −14%, −27% and −9% (mark 15%). That misses.", "Lattice constants from rutile to RuO₂, IrO₂ and SnO₂, in r²SCAN+rVV10, PBEsol and the LDA: 6 changes are off by 10%, 17% and 16% of their mean size (mark 20%); the sign is right in 6, 6 and 6 of 6 (mark 100%). That passes.", "Undoped oxides' lattice constants at room temperature, in r²SCAN+rVV10, PBEsol and the LDA: 12 values are off by a mean 0.2%, 0.3% and 1.2%, or with signs −0.2%, −0.3% and −1.2% (mark 0.5%). That passes.", "Undoped oxides' optical permittivity, which for the first method is PBEsol's on its structure, in r²SCAN+rVV10, PBEsol and the LDA: 7 values are off by a mean 15%, 16% and 15%, or with signs 15%, 16% and 15% (mark 10%). That misses.", "Undoped oxides' gaps, mostly optical ones, in HSE06, the dielectric-dependent hybrid, r²SCAN+rVV10, PBEsol and the LDA: 18 values are off by a mean 8%, 6%, 29%, 42% and 40%, or with signs −2.6%, 3.0%, −29%, −42% and −40% (mark 10%); 11 changes are off by 38%, 20%, 38%, 48% and 43% of their mean size (mark 50%); the sign is right in 10, 11, 10, 9 and 10 of 11 (mark 80%). That passes.", "Undoped CaTiO₃'s permittivity in r²SCAN+rVV10 is about 290 to 590 along its axes, against a measured 170 at room temperature (quoted by Železný and others).", "A ferroelectric cell's permittivity is that of one frozen domain. So a dopant or strain that makes it more polar can lower it here, and yet raise it at room temperature, by bringing the Curie point nearer. No such permittivity has a check against measurements.", "A finer k-mesh moved a soft mode's force constant by up to 0.1 eV/Å² in rutile, anatase and SrTiO₃, which is about 3% of a permittivity of 100, and 30% of one of 1,000. Equivalent axes can differ by as much. Four cases were repeated whole on finer meshes, which moved their gaps by under 1%.", "In the first 63 repeats in Quantum ESPRESSO, with other potentials, PBEsol's 1/ε differed by a median 3%. Soft crystals differed more: KTaO₃'s permittivity was about 330 here and 2,500 there, and BaO's 109 and 75.", "The learned potential slightly favours polar forms. Of the first 135 cells that were searched again from another seed, two ended lower, by 1 and 4 meV per formula unit. "], "doubts": ["Some of these results are doubtful; see the notes after them."], "principal_static_permittivities": {"r²SCAN+rVV10": [367, 840, 1160], "LDA": [169, 241, 257]}, "its_share_of_the_ions'_permittivity": {"r²SCAN+rVV10": [0.98, 0.9, 0.91], "LDA": [0.88, 0.68, 0.79]}, "gap_eV": {"r²SCAN+rVV10": 2.83, "LDA": 2.41, "HSE06": 3.96, "dielectric-dependent hybrid": 3.86}, "dielectric-dependent_hybrid's_share_of_exact_exchange": 0.159, "space_group": {"r²SCAN+rVV10": "P2_1/m", "PBEsol": "P2_1/m", "LDA": "P2_1/m"}, "a_b_c_A": {"r²SCAN+rVV10": [3.818, 3.818, 3.805], "LDA": [3.776, 3.776, 3.765]}, "angles_deg": {"r²SCAN+rVV10": [90.0, 90.9, 90.0], "LDA": [90.0, 91.2, 90.0]}, "volume_per_formula_unit_A3": {"r²SCAN+rVV10": 55.47, "LDA": 53.67}, "as_a_film": {"electrode's_a_A": {"r²SCAN+rVV10": [3.818], "LDA": [3.776]}, "strain_of_a_that_sets_the_plane_percent": {"r²SCAN+rVV10": [0.25], "LDA": [0.25]}, "energy_over_the_stress-free_cell_meV_per_formula_unit": {"r²SCAN+rVV10": 1.3, "LDA": 1.4}}, "what_explains_them_in_r²SCAN+rVV10": {"by_element": {"Ca": {"shortest_bond_A": 2.333, "coordination": 7.7, "largest_shift_A": 0.23}, "Ti": {"shortest_bond_A": 1.951, "coordination": 6.0, "largest_shift_A": 0.0}, "O": {"largest_shift_A": 0.44}}, "framework's_bonds": {"ideal": 24, "lost": 0, "new": 0}, "valence_edge": {"elements'_shares": {"O": 0.96}}, "conduction_edge": {"elements'_shares": {"Ti": 0.95}}}, "r²SCAN+rVV10_structure": {"cell_A": [[3.755, 0.0, 3.805], [-3.881, 0.0, 3.805], [0.0, -7.637, 0.0]], "fractional_positions": {"Ca": "0.0089 0.0418 0.5000; 0.9911 0.9582 0.0000; 0.4917 0.5419 0.5000; 0.5083 0.4581 0.0000", "Ti": "0.0000 0.5000 0.7500; 0.0000 0.5000 0.2500; 0.5000 0.0000 0.7500; 0.5000 0.0000 0.2500", "O": "0.9236 0.4805 0.5000; 0.0764 0.5195 0.0000; 0.2916 0.2910 0.7103; 0.5765 0.9819 0.5000; 0.2916 0.2910 0.2897; 0.4235 0.0181 0.0000; 0.2084 0.7910 0.7095; 0.2084 0.7910 0.2905; 0.7916 0.2090 0.7905; 0.7084 0.7090 0.7897; 0.7916 0.2090 0.2095; 0.7084 0.7090 0.2103"}}, "notes_on_the_results": {"doubts": ["In PBEsol a vibration that carries a dipole is so soft that the static permittivity normal to the film is uncertain by more than 20%.", "The functionals differ more than twofold on the static permittivity normal to the film.", "In PBEsol a vibration is so flat that the space group, and the directions of any tilts or polarisation, aren't settled."]}, "run_times": ["a search with the learned potential PET-MAD, 3 runs (20 atoms): 65 to 109 s each on 16 vCPUs (AMD EPYC).", "PBEsol relaxation in VASP, 6 runs (20 atoms): 103 to 688 s each on 16 vCPUs (AMD EPYC, Intel Xeon).", "PBEsol forces on displaced atoms in VASP, 5 runs (20 atoms): 472 to 770 s each on 16 vCPUs (AMD EPYC, Intel Xeon).", "r²SCAN+rVV10 relaxation in VASP, 3 runs (20 atoms): 512 to 1,562 s each on 16 vCPUs (AMD EPYC, Intel Xeon).", "PBEsol permittivity and Born charges by perturbation theory in VASP, 3 runs (20 atoms): 573 to 872 s each on 16 vCPUs (AMD EPYC).", "r²SCAN+rVV10 forces on displaced atoms in VASP, 6 runs (20 atoms): 440 to 1,066 s each on 16 vCPUs (AMD EPYC, Intel Xeon).", "r²SCAN+rVV10 relaxation under constant forces in VASP (20 atoms): 1,229 s on 16 vCPUs (Intel Xeon).", "r²SCAN+rVV10 levels on a fine mesh in VASP (20 atoms): 412 s on 16 vCPUs (AMD EPYC).", "PBEsol relaxation under constant forces in VASP (20 atoms): 383 s on 16 vCPUs (AMD EPYC).", "PBEsol levels on a fine mesh in VASP, 3 runs (20 atoms): 107 to 250 s each on 16 vCPUs (AMD EPYC, Intel Xeon).", "LDA relaxation in VASP, 3 runs (20 atoms): 141 to 1,064 s each on 16 vCPUs (AMD EPYC).", "LDA forces on displaced atoms in VASP, 4 runs (20 atoms): 94 to 623 s each on 16 vCPUs (AMD EPYC, Intel Xeon).", "LDA permittivity and Born charges by perturbation theory in VASP (20 atoms): 523 s on 16 vCPUs (AMD EPYC).", "LDA relaxation under constant forces in VASP (20 atoms): 184 s on 16 vCPUs (AMD EPYC).", "LDA levels on a fine mesh in VASP (20 atoms): 105 s on 16 vCPUs (Intel Xeon).", "HSE06 single point in VASP, 2 runs (20 atoms): 380 to 455 s each on 32 vCPUs (AMD EPYC).", "dielectric-dependent hybrid single point in VASP (20 atoms): 379 s on 32 vCPUs (AMD EPYC)."]}